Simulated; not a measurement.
{"formula": "SnO", "space_group": "P4/nmm", "property": "plasma frequency and Fermi velocity", "method": {"name": "r²SCAN+rVV10", "program": "The DFT code and BoltzTraP2 26.3.1", "known_error": "In our tests on 28 metals, its plasma frequencies missed the measured ones by 13% in the median and were mostly too high, most of all in the magnets Fe and FeSn, at 1.7 and 2.6 times the measured."}, "caution": "Some of these results are doubtful; see the notes after them.", "structure": {"origin_choice": 2, "cell": {"a": 3.794, "c": 4.768}, "sites": [["Sn", "2c", 0.25, 0.25, 0.2403], ["O", "2a", 0.75, 0.25, 0]], "relaxed_in": "r²SCAN+rVV10", "starting_structure": "a measured one from the Crystallography Open Database"}, "values": {"plasma_frequency_eV": null, "rms_fermi_velocity_1e5_m_per_s": null, "resistivity_times_mean_free_path_1e-16_ohm_m2": null}, "measured": ["The measured band gap is about 0.68 eV, an indirect gap, at an unstated temperature, by diffuse reflectance, on a powder, taken here to be of the form with space group P4/nmm (Miller et al., Journal of Materials Chemistry C, 2017).", "The measured least direct gap is 2.7 eV, at an unstated temperature, by spectroscopic ellipsometry, on an epitaxial film (Mei et al., Physical Review Materials, 2019).", "A measured gap includes the effects of vibrations and of spin–orbit coupling, which usually narrow it, and an optical one is lower again by the exciton's binding. Where the gap is indirect, a value that isn't said to be direct or indirect may be the lowest direct gap."], "ground_state": {"method": "r²SCAN+rVV10", "program": "dft", "energy_above_hull_meV_per_atom": 39, "magnetic_order": "none"}, "notes_on_the_results": {"notes": ["A gap has been measured in this crystal, though the bands that are used here have none. So it may really be no metal, and the results hold only for the calculated state.", "BoltzTraP2 interpolated the bands from 675 irreducible k-points. The sums over the Fermi surface are at 300 K, without spin–orbit coupling. The plasma frequency is Drude's, unscreened. All electrons are taken to have one mean free path λ, which isn't calculated. Correlations that make electrons heavier are left out. The figures below failed a check, so they are only a guide, and aren't given as values.", "The plasma frequency is 0.29 eV in the ab plane and 0.26 along c, with a root mean square of 0.28. The root-mean-square velocity is 1.98 × 10⁵ m/s.", "The resistivity times λ is 1500 × 10⁻¹⁶ Ω m² in the ab plane and 1400 along c, with a harmonic mean of 1500. A product of over 999 isn't given as a value, since it is only rough, and the k-mesh's noise can make it far too low.", "With under 0.02 states per eV and atom at the Fermi level the sums are unsure, since the k-meshes may miss or misjudge such small pockets of carriers. The valence and conduction bands overlap by next to nothing, if at all, so the number of carriers depends strongly on the temperature.", "The remaining notes are on the crystal's structure and ground state.", "Only estimates put some other structures of this formula higher, so one may still be lower. They rest partly on a stored DFT result in the DFT code's r²SCAN+rVV10, and partly on structures that a learned potential relaxed, and DFT didn't.", "The ground state's bands, in r²SCAN+rVV10, touch or overlap only slightly, and that functional can close a real gap."]}, "run_times": {"this_property": ["r²SCAN+rVV10 single point with band energies, 4 runs (4 atoms, 320 k-points): from 3 s (bands at 112 k-points) to 5 s (bands at 320 k-points) on 4 vCPUs (AMD EPYC), summing to 16 s.", "r²SCAN+rVV10 single point with band energies (4 atoms, 320 k-points, bands at 675 k-points): 4 s on 16 vCPUs (AMD EPYC).", "BoltzTraP2, band interpolation and Boltzmann transport, 3 runs (4 atoms, 3 bands): from 3 s (112 irreducible k-points) to 5 s (675 irreducible k-points) on 4 vCPUs, summing to 13 s.", "Together these used 3.0 vCPU-minutes."]}}